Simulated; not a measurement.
{"formula": "Ba2ZnIn3Ga4", "space_group": "P-4m2", "property": "Bader charges", "method": {"name": "r²SCAN, with Bader's analysis of the density", "program": "our DFT code", "known_error": "In our tests on over 100 crystals, our DFT code's and VASP's mean charges of an element differed by 0.01 e in the median, and by about 0.3 e at most, in perchlorates, where our DFT code's match a calculation with all the electrons."}, "notes": ["Sites are numbered by element in the order of the structure's list, and are given only where an element's atoms differ by 0.05 e or more.", "A Bader charge is not an oxidation state: in a salt it's usually smaller, and in an alloy it also counts how the atoms share the space.", "Our own script averages the atoms' charges, and gives any maximum of the density on a bond between two like atoms of a non-metal or metalloid to those atoms.", "Electrons between the atoms, as in an electride, count as an atom's unless the density has a maximum there."], "structure": {"cell": {"a": 4.71, "c": 11.353}, "sites": [["Ba", "2g", 0, 0.5, 0.2473], ["Zn", "1a", 0, 0, 0], ["In", "1b", 0.5, 0.5, 0], ["In", "2g", 0, 0.5, 0.6322], ["Ga", "1c", 0.5, 0.5, 0.5], ["Ga", "1d", 0, 0, 0.5], ["Ga", "2g", 0, 0.5, 0.8737]], "relaxed_in": "r²SCAN", "starting_structure": "a calculated one from the Alexandria database"}, "values": {"mean_charges_e": {"Ba": 1.23, "Zn": -0.15, "In": -0.21, "Ga": -0.42}, "charges_of_unlike_sites_e": {"In1": -0.1, "In2": -0.27, "Ga1": -0.33, "Ga2": -0.32, "Ga3": -0.52}, "mean_basin_volumes_Å3": {"Ba": 27.8, "Zn": 21.1, "In": 26.6, "Ga": 23.9}}, "ground_state": {"method": "r²SCAN", "program": "our DFT code", "energy_above_hull_meV_per_atom": 41, "magnetic_order": "none"}, "run_times": {"this_property": ["Our DFT code, r²SCAN single point with Bader charges (10 atoms, 384 k-points): 32 s on 4 vCPUs (AMD EPYC)."]}}